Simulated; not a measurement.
{"case": "In in place of Si at the interface of SiO₂ on Si(001), rough model", "method": "The results below are calculated by density functional theory, and not measured. Each follows the name of its functional. The learned potential PET-MAD relaxed 273 starting structures. From its lowest, undistorted sites and displacements of the best, r²SCAN in our DFT code (PAW, 500 eV, Gaussian smearing of 0.1 eV) relaxed 33 to 0.02 eV/Å on a shifted 3×3 k-mesh, and gave the listed sites' values on 6×6. The slab has a dipole correction. Its two ends are held, at the distance that PET-MAD's relaxation or else the clean cell gave, unless r²SCAN's stress across it was over 0.3 GPa and so reset that. HSE06, also in our DFT code, ran on the whole cell at r²SCAN's structures. Its value is its difference from r²SCAN on 3×3, added to r²SCAN's. Taking that on 2×2 instead moves the energies and shifts that are given by up to 0.01 eV. For the lower density, only each region's lowest site, and any undistorted rival of a distorted one, were relaxed again by r²SCAN in a wider cell, with spin where they had it and values on 2×2. The meshes leave a change of under about 0.03 eV between the densities unresolved. A site has spin only where a moment is given. Nothing has spin–orbit coupling.", "check_against_measurements": "This method failed its check against measurements: at Si/SiO₂, r²SCAN missed six segregation energies from silicon's interior by 0.46 eV (root mean square), binding all five donors and acceptors 0.4 to 0.5 eV too weakly, and HSE06 did no better. Four energies that involve the oxide's interior put the dopant 2.5 to 4.6 eV too high there, and five potential steps missed measured changes in the band offset, mostly at unknown densities of dopant, by 1.06 eV, against 0.64 eV for guessing no change. No measurement tested the offsets themselves, which site is lowest, or any interface but SiO₂ on Si and on SiC.", "numerical_checks": "In 13 cases at insulators, r²SCAN single points in VASP came within 0.06 eV of our DFT code's for one segregation energy each and any shift, and a finer k-mesh moved those by up to 0.03 eV. A longer search found one lower site for that energy, of N by 0.18 eV, and a form of Se in Si that only a dense sheet can take.", "limits": "This is one ordered interface at 0 K, with one dopant atom in each cell. It has no steps, dislocations, vacancies, clusters or second phases, which can dominate a real sample, and nothing tests whether so much of the dopant would dissolve.", "interface": "Calculated figures here are r²SCAN's, unless another method is named. The slab has 30 Å of Si(001), at r²SCAN's lattice constant (a = 5.444 Å), under 14 Å of SiO₂. The oxide is one small network of SiO₄ tetrahedra, of about 2.2 g/cm³ on average, which stands in for the glass but repeats with the cell. The middle of its widest cage is about 3.2 Å from the nearest atom. No bond dangles, and hydrogen closes both outer faces. The cell has five Si atoms that bond both to O and to the semiconductor, with which they are counted. They lie over 3.6 Å of height, and of them one has one O neighbour, one has two O neighbours and three have three O neighbours. Three O atoms each bridge two of them. It is from 256 networks that were annealed by switching bonds under a model of springs. Of the denser ones with this bonding, the learned potential PET-MAD picked and annealed four of low energy, and r²SCAN's energies chose among those. It is metastable, as PET-MAD puts a network with another bonding at least 1 eV a cell lower. A real interface has many local structures, and this is only one. It was relaxed in r²SCAN with its top free, and its outer atoms at both ends are held from then on. Two dozen coolings of 3 ps with PET-MAD, which began at 700 to 1900 K, all returned to it.", "definitions": "The segregation energy is that of the cell with In on the lowest site found at the interface, less that with it on the lowest found in one side's interior, both in place of Si. It is negative where the dopant prefers the interface, which reaches from about 4.1 Å under the boundary to 3.4 Å over it. The boundary is the height at which Si, below, meets SiO₂. The energies in sites count from that lowest site at the interface. Every cell is neutral and has one dopant, so in an interior too the dopants form a sheet. Its carriers can pass to the other side, 1 to 2 nm away, so that reference isn't a bulk crystal's at a set Fermi level. The shift, or potential step, is the rise that the dopant gives to the bands of SiO₂ against those of Si, from the electrostatic potential at each side's deep atoms. In was also tried in place of O or as an interstitial, with DFT only where the potential put that near the lowest. Sites that replace different atoms are compared at the chemical potentials that the crystals Si and SiO₂ set, which is the oxygen-poor limit, with silica or germania in the quartz form.", "warnings": ["Some of these results are doubtful; see the notes after them."], "dopant_density_in_1e14_per_cm2": 1.69, "segregation_energy_eV": {"from the interior of Si": {"r2SCAN": -0.42, "HSE06": -0.48}, "from the interior of SiO₂": {"r2SCAN": null, "HSE06": null}}, "potential_step_eV": {"r2SCAN": 0.1, "HSE06": 0.08}, "lowest_site_at_the_interface": {"relaxed_in": "r2SCAN", "place": "the third atomic layer of Si", "sort": "in place of Si", "height_over_the_boundary_A": -3.6, "neighbours": "4 Si at 2.55 to 2.64 Å", "replaces_atom": 11}, "partition_energy_eV": {"inside SiO₂ less inside Si": {"r2SCAN": null, "HSE06": null}}, "at_a_lower_density_in_r2SCAN": {"dopant_density_in_1e14_per_cm2": 0.42, "segregation_energy_eV": {"from the interior of Si": -0.45, "from the interior of SiO₂": null}, "potential_step_eV": 0.16, "neighbours_at_the_interface": "4 Si at 2.55 to 2.63 Å"}, "sites": [{"relaxed_in": "r2SCAN", "place": "the interior of Si", "sort": "in place of Si", "height_over_the_boundary_A": -13.3, "neighbours": "4 Si at 2.54 Å", "replaces_atom": 39, "counts_as_the_interface": false, "energy_eV": {"r2SCAN": 0.42, "HSE06": 0.48}}, {"relaxed_in": "r2SCAN", "place": "the sixth atomic layer of Si", "sort": "in place of Si", "height_over_the_boundary_A": -7.8, "neighbours": "4 Si at 2.53 to 2.57 Å", "replaces_atom": 22, "counts_as_the_interface": false, "energy_eV": {"r2SCAN": 0.39}, "raises_the_upper_ends_levels_against_the_lowers_by_eV": {"r2SCAN": 0.12}}, {"relaxed_in": "r2SCAN", "place": "the third atomic layer of Si", "sort": "in place of Si", "height_over_the_boundary_A": -3.8, "neighbours": "4 Si at 2.53 to 2.60 Å", "replaces_atom": 12, "counts_as_the_interface": true, "energy_eV": {"r2SCAN": 0.36}, "potential_step_eV": {"r2SCAN": 0.06}}, {"relaxed_in": "r2SCAN", "place": "the third atomic layer of Si", "sort": "in place of Si", "height_over_the_boundary_A": -3.6, "neighbours": "4 Si at 2.55 to 2.64 Å", "replaces_atom": 11, "counts_as_the_interface": true, "energy_eV": {"r2SCAN": 0.0, "HSE06": 0.0}, "potential_step_eV": {"r2SCAN": 0.1, "HSE06": 0.08}}, {"relaxed_in": "r2SCAN", "place": "the first atomic layer of Si", "sort": "in place of Si", "height_over_the_boundary_A": -2.6, "neighbours": "1 O at 2.03 Å and 3 Si at 2.62 to 2.68 Å", "replaces_atom": 8, "counts_as_the_interface": true, "energy_eV": {"r2SCAN": 0.57}, "potential_step_eV": {"r2SCAN": 0.58}}, {"relaxed_in": "r2SCAN", "place": "the second atomic layer of Si", "sort": "in place of Si", "height_over_the_boundary_A": -2.4, "neighbours": "4 Si at 2.56 to 2.67 Å", "replaces_atom": 6, "counts_as_the_interface": true, "energy_eV": {"r2SCAN": 0.49}, "potential_step_eV": {"r2SCAN": 0.37}}, {"relaxed_in": "r2SCAN", "place": "the second atomic layer of Si", "sort": "in place of Si", "height_over_the_boundary_A": -2.3, "neighbours": "4 Si at 2.55 to 2.61 Å", "replaces_atom": 7, "counts_as_the_interface": true, "energy_eV": {"r2SCAN": 0.18}, "potential_step_eV": {"r2SCAN": 0.03}}, {"relaxed_in": "r2SCAN", "place": "the interior of SiO₂", "sort": "in place of Si", "height_over_the_boundary_A": 6.6, "neighbours": "4 O at 1.98 to 2.03 Å", "replaces_atom": 111, "largest_move_of_another_atom_A": 0.8, "moment_muB": {"r2SCAN": 0.6}, "counts_as_the_interface": false, "energy_eV": {"r2SCAN": 6.17}, "raises_the_upper_ends_levels_against_the_lowers_by_eV": {"r2SCAN": 2.81}}, {"relaxed_in": "r2SCAN", "place": "the interior of SiO₂", "sort": "as an interstitial", "height_over_the_boundary_A": 6.7, "neighbours": "8 O at 3.15 to 3.46 Å", "moment_muB": {"r2SCAN": 0.8}, "counts_as_the_interface": false, "energy_eV": {"r2SCAN": 1.05}, "raises_the_upper_ends_levels_against_the_lowers_by_eV": {"r2SCAN": -1.77}}, {"relaxed_in": "r2SCAN", "place": "the interior of SiO₂", "sort": "in place of Si", "height_over_the_boundary_A": 7.8, "neighbours": "4 O at 1.97 to 2.02 Å", "replaces_atom": 100, "largest_move_of_another_atom_A": 0.6, "moment_muB": {"r2SCAN": 0.6}, "counts_as_the_interface": false, "energy_eV": {"r2SCAN": 6.31}, "raises_the_upper_ends_levels_against_the_lowers_by_eV": {"r2SCAN": 2.56}}], "change_in_an_electrons_potential_energy": {"about": "In r²SCAN, with the dopant on that lowest site: the median over the other atoms in slices of 4 Å, against the deep atoms of Si.", "height_over_the_boundary_A": [-29, -26, -21, -17, -14, -11, -6, -2, 2, 6, 10, 13], "eV": [0.0, 0.0, 0.0, 0.0, 0.0, 0.01, 0.03, 0.09, 0.1, 0.1, 0.1, 0.1]}, "why_null": ["For r²SCAN's segregation energy from SiO₂, HSE06's segregation energy from SiO₂, r²SCAN's partition energy, HSE06's partition energy and the lower density's energy from SiO₂: inside SiO₂ the dopant trades charge with Si, so that its energy there is largely that of charging the slab, and depends on its depth."], "structures": {"about": "Cartesian positions in Å, both relaxed in r²SCAN. The doped one has the lowest site at the interface, and began from PET-MAD's relaxed structure. Atoms count from 1.", "cell": [[7.6995, 0.0, 0.0], [0.0, 7.6995, 0.0], [0.0, 0.0, 58.3176]], "boundary_z": 37.05, "held_atoms": [81, 82, 83, 84, 85, 86, 87, 88, 89, 90, 91, 92, 93, 94, 95, 96, 109, 110, 112, 116, 117, 118, 119, 129, 134, 142, 144, 146, 157], "clean": ["Si 6.149 6.860 42.701", "Si 4.092 1.132 38.135", "Si 6.162 5.163 36.612", "Si 3.334 7.325 49.891", "Si 5.597 1.991 34.563", "Si 5.263 5.739 34.473", "Si 1.833 2.012 34.747", "Si 2.822 5.720 34.547", "Si 5.727 3.859 33.147", "Si 5.732 0.011 33.292", "Si 1.974 0.002 33.460", "Si 2.034 3.858 33.271", "Si 3.842 3.799 31.778", "Si 3.814 0.033 31.926", "Si 0.045 7.668 32.045", "Si 0.057 3.883 31.957", "Si 3.849 1.878 30.475", "Si 3.818 5.799 30.550", "Si 0.047 1.904 30.647", "Si 0.009 5.797 30.594", "Si 5.833 1.898 29.226", "Si 5.777 5.790 29.229", "Si 1.901 1.903 29.181", "Si 1.905 5.791 29.191", "Si 5.793 3.845 27.881", "Si 5.802 7.693 27.841", "Si 1.910 7.694 27.813", "Si 1.913 3.849 27.850", "Si 3.860 3.843 26.513", "Si 3.862 7.701 26.491", "Si 7.698 7.688 26.452", "Si 7.695 3.851 26.484", "Si 3.856 1.927 25.133", "Si 3.861 5.767 25.140", "Si 7.697 1.928 25.117", "Si 0.000 5.762 25.106", "Si 5.773 1.926 23.759", "Si 5.772 5.767 23.757", "Si 1.931 1.926 23.768", "Si 1.938 5.767 23.767", "Si 5.773 3.846 22.394", "Si 5.774 7.697 22.403", "Si 1.931 7.697 22.409", "Si 1.933 3.846 22.400", "Si 3.851 3.846 21.033", "Si 3.851 7.698 21.040", "Si 0.004 7.697 21.047", "Si 0.004 3.848 21.042", "Si 3.851 1.921 19.675", "Si 3.851 5.774 19.677", "Si 0.004 1.921 19.682", "Si 0.003 5.774 19.682", "Si 5.779 1.922 18.319", "Si 5.778 5.774 18.319", "Si 1.925 1.922 18.317", "Si 1.926 5.774 18.317", "Si 5.777 3.848 16.959", "Si 5.777 7.698 16.956", "Si 1.925 7.698 16.955", "Si 1.926 3.848 16.957", "Si 3.852 3.848 15.597", "Si 3.852 7.698 15.596", "Si 0.001 7.698 15.594", "Si 0.001 3.849 15.596", "Si 3.851 1.924 14.235", "Si 3.851 5.773 14.235", "Si 0.001 1.924 14.234", "Si 0.001 5.773 14.234", "Si 5.775 1.924 12.873", "Si 5.775 5.774 12.873", "Si 1.926 1.924 12.874", "Si 1.926 5.774 12.874", "Si 5.775 3.849 11.513", "Si 5.775 7.699 11.513", "Si 1.926 7.699 11.514", "Si 1.926 3.849 11.513", "Si 3.850 3.850 10.153", "Si 3.850 7.699 10.154", "Si 0.001 7.699 10.154", "Si 0.001 3.850 10.154", "Si 3.850 1.925 8.796", "Si 3.850 5.775 8.796", "Si 0.000 1.925 8.796", "Si 0.000 5.775 8.796", "Si 5.775 1.925 7.435", "Si 5.775 5.775 7.435", "Si 1.925 1.925 7.435", "Si 1.925 5.775 7.435", "H 5.775 0.771 6.500", "H 5.775 3.079 6.500", "H 5.775 6.929 6.500", "H 5.775 4.621 6.500", "H 1.925 3.079 6.500", "H 1.925 0.771 6.500", "H 1.925 4.621 6.500", "H 1.925 6.929 6.500", "Si 3.766 2.216 36.058", "Si 3.340 4.302 37.061", "Si 6.926 4.213 41.333", "Si 2.335 1.243 44.750", "Si 1.816 4.407 39.755", "Si 4.218 2.984 40.707", "Si 0.053 5.374 47.595", "Si 1.812 7.519 39.680", "Si 6.989 0.030 38.036", "Si 2.625 6.839 46.898", "Si 3.586 0.515 42.098", "Si 5.014 2.665 45.498", "Si 6.096 1.092 50.605", "Si 7.392 6.054 50.669", "Si 7.270 1.867 43.464", "Si 4.729 4.573 50.382", "Si 6.166 2.924 48.227", "Si 7.448 2.336 35.909", "Si 5.402 5.816 45.627", "H 2.227 0.059 50.742", "H 6.005 2.037 51.720", "H 0.841 5.575 51.435", "H 4.128 3.578 51.271", "O 7.110 0.464 42.672", "O 7.122 6.288 37.299", "O 4.747 7.099 41.891", "O 7.127 3.837 36.520", "O 4.017 6.370 46.234", "O 2.539 5.413 36.153", "O 2.925 7.490 48.341", "O 0.271 4.074 40.093", "O 3.469 2.308 45.194", "O 4.629 0.529 50.229", "O 2.953 0.335 43.561", "O 5.772 6.526 44.234", "O 4.810 4.898 37.526", "O 4.326 2.253 39.278", "O 7.079 7.593 51.063", "O 5.421 4.039 40.789", "O 7.002 5.681 42.003", "O 5.220 4.247 45.345", "O 2.773 3.683 40.831", "O 2.720 0.317 38.433", "O 5.402 0.180 38.307", "O 1.549 5.625 47.022", "O 6.104 5.133 51.039", "O 5.092 3.919 48.937", "O 7.682 6.012 49.077", "O 2.368 0.521 41.026", "O 3.662 5.763 50.172", "O 6.621 6.068 46.665", "O 4.331 1.952 41.946", "O 5.408 2.199 47.000", "O 0.238 0.073 39.360", "O 1.955 0.280 45.980", "O 6.022 1.935 44.482", "O 7.434 3.784 47.684", "O 2.292 3.975 38.267", "O 0.981 1.962 44.255", "O 2.066 5.969 39.906", "O 6.701 1.834 49.291", "O 7.509 1.254 37.124", "O 7.266 3.097 42.432"], "doped": ["Si 6.165 6.847 42.698", "Si 4.118 1.128 38.117", "Si 6.162 5.201 36.587", "Si 3.335 7.325 49.889", "Si 5.621 1.975 34.499", "Si 5.318 5.703 34.404", "Si 1.806 2.148 34.809", "Si 2.915 5.648 34.530", "Si 5.755 3.833 33.059", "Si 5.698 -0.003 33.187", "In 1.882 0.013 33.413", "Si 2.048 3.847 33.183", "Si 3.864 3.760 31.683", "Si 3.878 -0.036 31.688", "Si -0.110 7.711 31.767", "Si 0.068 3.883 31.839", "Si 3.862 1.863 30.321", "Si 3.854 5.727 30.373", "Si 0.001 1.950 30.444", "Si -0.016 5.778 30.427", "Si 5.810 1.923 29.008", "Si 5.783 5.739 29.018", "Si 1.900 1.900 29.028", "Si 1.906 5.770 29.043", "Si 5.781 3.834 27.640", "Si 5.799 7.679 27.673", "Si 1.913 7.681 27.664", "Si 1.909 3.839 27.680", "Si 3.837 3.839 26.311", "Si 3.856 7.690 26.322", "Si 7.703 7.676 26.289", "Si 7.705 3.836 26.289", "Si 3.847 1.912 24.952", "Si 3.849 5.767 24.952", "Si 7.702 1.907 24.937", "Si 0.004 5.757 24.928", "Si 5.771 1.914 23.585", "Si 5.770 5.762 23.582", "Si 1.929 1.910 23.580", "Si 1.932 5.765 23.577", "Si 5.772 3.838 22.221", "Si 5.772 7.689 22.223", "Si 1.928 7.688 22.216", "Si 1.930 3.837 22.220", "Si 3.851 3.839 20.856", "Si 3.851 7.690 20.856", "Si -0.001 7.690 20.861", "Si 0.001 3.841 20.863", "Si 3.851 1.915 19.495", "Si 3.851 5.765 19.496", "Si 0.000 1.917 19.500", "Si 0.000 5.766 19.500", "Si 5.776 1.918 18.136", "Si 5.776 5.767 18.136", "Si 1.924 1.918 18.137", "Si 1.924 5.767 18.138", "Si 5.776 3.843 16.775", "Si 5.776 7.693 16.775", "Si 1.925 7.693 16.776", "Si 1.925 3.843 16.776", "Si 3.850 3.845 15.415", "Si 3.850 7.694 15.415", "Si 0.001 7.694 15.414", "Si 0.001 3.845 15.414", "Si 3.850 1.920 14.054", "Si 3.850 5.770 14.053", "Si 0.000 1.920 14.053", "Si 0.000 5.770 14.052", "Si 5.775 1.922 12.692", "Si 5.775 5.772 12.692", "Si 1.925 1.922 12.692", "Si 1.925 5.772 12.692", "Si 5.775 3.847 11.332", "Si 5.775 7.697 11.332", "Si 1.925 7.697 11.332", "Si 1.925 3.847 11.332", "Si 3.850 3.849 9.972", "Si 3.850 7.699 9.972", "Si 0.000 7.699 9.972", "Si 0.000 3.849 9.972", "Si 3.850 1.925 8.614", "Si 3.850 5.775 8.614", "Si 0.000 1.925 8.614", "Si 0.000 5.775 8.614", "Si 5.775 1.925 7.253", "Si 5.775 5.775 7.253", "Si 1.925 1.925 7.253", "Si 1.925 5.775 7.253", "H 5.775 0.771 6.318", "H 5.775 3.079 6.318", "H 5.775 6.929 6.318", "H 5.775 4.621 6.318", "H 1.925 3.079 6.318", "H 1.925 0.771 6.318", "H 1.925 4.621 6.318", "H 1.925 6.929 6.318", "Si 3.808 2.216 36.038", "Si 3.386 4.283 37.069", "Si 6.953 4.202 41.327", "Si 2.360 1.230 44.734", "Si 1.848 4.402 39.751", "Si 4.246 2.977 40.693", "Si 0.062 5.372 47.596", "Si 1.841 7.515 39.656", "Si 7.010 0.048 38.016", "Si 2.639 6.831 46.897", "Si 3.611 0.505 42.079", "Si 5.034 2.658 45.491", "Si 6.096 1.092 50.605", "Si 7.392 6.054 50.669", "Si 7.292 1.853 43.459", "Si 4.729 4.573 50.382", "Si 6.169 2.924 48.227", "Si 7.442 2.381 35.911", "Si 5.415 5.807 45.622", "H 2.227 0.059 50.742", "H 6.005 2.037 51.720", "H 0.841 5.575 51.435", "H 4.128 3.578 51.271", "O 7.128 0.448 42.672", "O 7.142 6.324 37.247", "O 4.769 7.084 41.877", "O 7.071 3.848 36.545", "O 4.031 6.351 46.243", "O 2.569 5.331 36.116", "O 2.931 7.491 48.338", "O 0.304 4.070 40.094", "O 3.494 2.294 45.178", "O 4.629 0.529 50.229", "O 2.974 0.326 43.541", "O 5.773 6.522 44.230", "O 4.818 4.968 37.518", "O 4.341 2.255 39.257", "O 7.079 7.593 51.063", "O 5.453 4.028 40.770", "O 7.021 5.664 42.010", "O 5.240 4.239 45.334", "O 2.805 3.684 40.830", "O 2.745 0.313 38.407", "O 5.427 0.180 38.312", "O 1.559 5.621 47.028", "O 6.104 5.133 51.039", "O 5.093 3.919 48.937", "O 7.682 6.012 49.077", "O 2.396 0.518 41.002", "O 3.662 5.763 50.172", "O 6.637 6.065 46.656", "O 4.362 1.938 41.926", "O 5.415 2.199 46.999", "O 0.268 0.072 39.333", "O 1.979 0.266 45.963", "O 6.052 1.925 44.486", "O 7.440 3.783 47.687", "O 2.326 3.961 38.266", "O 1.006 1.951 44.242", "O 2.093 5.965 39.887", "O 6.701 1.834 49.291", "O 7.502 1.286 37.113", "O 7.283 3.079 42.422"]}, "notes_on_the_results": {"warnings": ["The doped cell has a partly filled band. So its step includes the band bending in Si by any carriers that balance the dopant's charge, and isn't a change in the band offset."]}, "run_times": ["r²SCAN relaxation in our DFT code, 51 runs (159 to 160 atoms): 99 to 1,303 s each on 16 vCPUs (AMD EPYC).", "search of the dopant's sites with the learned potential PET-MAD (159 atoms): 475 s on 16 vCPUs (Intel Xeon).", "r²SCAN single point in our DFT code, 23 runs (2 to 159 atoms): 4 to 284 s each on 16 vCPUs (AMD EPYC).", "r²SCAN single point in our DFT code, 11 runs (159 to 636 atoms): 110 to 661 s each on 32 vCPUs (AMD EPYC).", "HSE06 single point in our DFT code, 4 runs (159 atoms): 96 to 313 s each on 16 vCPUs (AMD EPYC).", "HSE06 single point in our DFT code, 2 runs (159 atoms): 139 to 156 s each on 32 vCPUs (AMD EPYC).", "r²SCAN relaxation in our DFT code, 3 runs (636 atoms): 305 to 1,483 s each on 60 vCPUs (AMD EPYC, Intel Xeon).", "r²SCAN band edges of a bulk crystal in our DFT code, 2 runs (2 atoms): 4 to 5 s each on 16 vCPUs (AMD EPYC).", "HSE06 band edges of a bulk crystal in our DFT code (2 atoms): 6 s on 16 vCPUs (AMD EPYC)."]}